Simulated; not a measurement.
{"film": "amorphous In–Ga–Zn oxide (In:Ga:Zn = 2:1:3)", "defect": "an oxygen vacancy", "method": "Plane-wave PAW DFT in VASP 6.6.1, with the potentials In_d, Ga_d_GW, Zn, O and H, at 450 eV, in a periodic amorphous cell of about 72 metal atoms, made self-consistent at the one k-point (¼, ¼, ¼). Each run begins with a rough one in PBEsol, which in a charged cell gives a BRMIX warning, as it starts from neutral atoms. Every run is a single point at a structure that r²SCAN relaxed in our DFT code, in a cell that a learned potential had quenched. A defect's structure is a minimum from a search about one site. It needn't be the lowest there, nor its charge the stable one. The cell has one defect for about 100 O, and a uniform background cancels any charge. Its O are matched to the perfect film's by the least movement, which also names any vacant site, and a distance from the defect is from the nearest of that site and its H. r²SCAN and LAK are meta-GGAs, and HSE06 is a screened hybrid. A quadrupole coupling, as NMR sees it, is C_Q = eQV_zz/h, where V_zz is the largest principal value in size of the electric field gradient at the nucleus, with the atoms at rest and no spin. η is that tensor's asymmetry, from 0 to 1, and near 1 the sign of C_Q means little. Q is 2.85783 for ²H, −25.58 for ¹⁷O, 772 for ¹¹⁵In, 107 for ⁷¹Ga and 122 for ⁶⁷Zn, in mb (Pyykkö, Mol. Phys. 116, 1328, 2018), the last good to 8%. The cores are frozen, so their polarisation is left out. The atoms described are any H, any hydroxyl's O, the nearest metal to any H on metal and, where electrons are trapped, the nearby metal or pair of metals whose spheres gain most s electrons in r²SCAN. Beside an H, those must also match the metals that hold the electrons in our DFT code. If that leaves no O or no metal, the most changed one is added, which is that within 4 Å whose 1s level the defect moves most, up or down. In, Ga and Zn count as bonded to O within 2.65, 2.35 and 2.5 Å, and to H within 2.45, 2.2 and 2.25, and H to O within 1.3.", "film's_making": "The film is modelled by 7 cubic, periodic and stoichiometric cells of 162 atoms, with no surface and no hydrogen of their own. A learned potential cooled each from a melt, at 10 K/ps from 1,900 to 700 K, at no pressure. 3 more of this film's cells were dropped for beginning to crystallise. r²SCAN relaxed the cells to zero pressure, though a cube keeps a shear stress of about 1 GPa, and aged them: it put a vacancy (neutral, and +2) or a proton at each O, or a hydride beside each metal atom, relaxed, undid that and relaxed again, and kept any form that was over 0.04 eV lower with no O–O or metal–metal bond. A wider search can still find lower ones. A sputtered or ALD film isn't made so, and its structure may differ.", "known_errors": "Against PySCF's r²SCAN with all electrons in 11 small molecules, the gradients at In, Ga and Zn were on average 10 to 12% too small with the usual potentials, and 2 to 4% with semicore ones, which free the next s and p shells. With either they were about 4% too small at O, and 3% too large at H. In four cells of amorphous InGaZnO₄, semicore potentials raised In's by 10%, Ga's by 9% and Zn's by 4%. No value here is corrected for that. In five defects' cells with the usual potentials, a cutoff of 600 eV or four k-points moved an element's in r²SCAN by under 1% on average. No larger cell was tried, and no second code has repeated a film.", "lab_check": "Against seven measured couplings of Zn, Ga and O in crystalline oxides and hydroxides, r²SCAN's median miss was 20%, which misses our bar of 15%, LAK's 20% and HSE06's 18%. r²SCAN's were 20 to 26% too small at three Ga, 43% at the one Zn, and up to 17% too large at three O. With semicore potentials, which we tried afterwards, its median miss was 18%. We found none at In or H, or in a film.", "series": "Quadrupole couplings: oxygen vacancies in amorphous In–Ga–Zn oxide (In:Ga:Zn = 2:1:3)", "cell": {"name": "cell 7, site 72", "atoms_with_no_defect": "In24 Ga12 Zn36 O90", "side_Å": 12.76, "film's_density_g/cm³": 6.06}, "charge": "0", "metals_about_the_vacant_site_in_the_perfect_film": "InGaZn", "atoms_within_4_Å_of_the_defect_or_described_below,_by_their_numbers_in_this_cell,_xyz_in_Å": "the vacant site: 0.00 0.00 0.00; Ga 31: 0.30 0.65 -1.49; Zn 45: 1.34 -0.90 0.44; In 5: -0.33 0.45 2.17; O 89: -0.06 -0.80 -2.71; O 147: -1.85 -1.05 1.88; O 135: 0.88 -2.71 -0.15; O 106: -1.04 2.41 1.20; In 2: -2.66 -1.30 -0.08; O 81: -2.82 0.81 -0.45; O 143: 1.21 -1.09 2.49; O 153: -0.81 1.96 -2.23; O 90: 1.53 1.72 2.08; Zn 38: -1.77 2.64 -0.71; Zn 58: 1.07 -2.33 -2.03; O 152: 1.83 1.02 -2.54; O 78: 3.26 -0.53 0.23; Ga 25: 0.71 3.11 1.12; O 130: 1.05 3.49 -0.59; Zn 52: 3.40 0.08 -1.72; O 141: -2.59 -2.11 -1.99", "nuclei": [{"nucleus": "¹⁷O of atom 147", "is": "the most changed O within 4 Å", "neighbours_(and_how_many_O_each_metal_has)": "In at 2.13 Å (5 O), In at 2.16 Å (5 O), In at 2.23 Å (6 O), In at 2.27 Å (6 O)", "from_the_defect_Å": 2.84, "in_the_perfect_film": "In at 2.11 Å (5 O), In at 2.17 Å (6 O), In at 2.17 Å (6 O), In at 2.22 Å (6 O)", "moved_from_there_Å": 0.08, "in_the_perfect_film_in_r²SCAN": {"C_Q_MHz": 2.2, "η": 0.72}, "C_Q_MHz": {"r²SCAN": 2.65, "LAK": 2.4, "HSE06": 2.86}, "η": {"r²SCAN": 0.38, "LAK": 0.45, "HSE06": 0.35}}, {"nucleus": "⁷¹Ga of atom 31", "is": "a metal with a share of the trapped electrons", "neighbours": "O at 1.87, 1.90 and 1.93 Å; nearest metal Zn at 2.69 Å", "from_the_defect_Å": 1.65, "in_the_perfect_film": "O at 1.82, 1.84, 1.84 and 1.90 Å; nearest metal Ga at 2.85 Å", "moved_from_there_Å": 0.25, "s_electrons_gained_in_r²SCAN": 0.09, "in_the_perfect_film_in_r²SCAN": {"C_Q_MHz": 19.5, "η": 0.38}, "C_Q_MHz": {"r²SCAN": -16.1, "LAK": -17.7, "HSE06": -16.8}, "η": {"r²SCAN": 0.86, "LAK": 0.79, "HSE06": 0.86}}], "other_atoms_within_4_Å": {"columns": "the atom (and its neighbours), its distance from the defect in Å, C_Q in MHz in the perfect film in r²SCAN, the same here in r²SCAN, LAK and HSE06, and η here in r²SCAN", "rows": ["Zn 45 (3 O, was 4 O) 1.68 -12.6 -11.0 -10.6 -10.6 0.39", "In 5 (5 O, was 6 O) 2.25 -192 189 184 197 0.88", "O 89 (Ga2Zn2) 2.83 -1.09 1.69 1.60 1.70 0.86", "O 135 (GaZn2) 2.85 -3.15 -3.91 -3.67 -4.06 0.76", "O 106 (InGaZn2) 2.88 -1.40 -1.40 -1.27 -1.47 0.82", "In 2 (5 O) 2.96 259 212 209 225 0.61", "O 81 (In2Zn2) 2.97 2.94 2.93 2.80 3.07 0.15", "O 143 (In2Zn2) 2.98 2.38 -3.18 -2.90 -3.46 0.87", "O 153 (InGaZn) 3.08 5.42 5.44 5.14 5.65 0.93", "O 90 (In2GaZn) 3.10 1.20 -1.44 -1.41 -1.49 0.68", "Zn 38 (4 O) 3.26 25.0 26.0 26.6 26.5 0.20", "Zn 58 (4 O) 3.27 24.1 22.7 23.0 23.2 0.78", "O 152 (Ga2Zn2) 3.30 -2.73 -2.79 -2.77 -2.76 0.76", "O 78 (InZn3) 3.31 -1.68 -1.52 -1.46 -1.55 0.66", "Ga 25 (4 O) 3.38 17.2 18.6 18.6 19.5 0.88", "O 130 (GaZn2) 3.69 4.68 4.83 4.61 4.96 0.62", "Zn 52 (5 O) 3.81 7.7 6.9 7.0 7.1 0.58", "O 141 (InZn3) 3.89 -2.92 -2.77 -2.68 -2.90 0.82"]}, "run_times": ["r²SCAN ground state, with core levels and field gradients, in VASP, 2 runs (161 to 162 atoms): 465 to 653 s each on 16 vCPUs (AMD EPYC, Intel Xeon).", "LAK ground state, with core levels and field gradients, in VASP (161 atoms): 778 s on 16 vCPUs (AMD EPYC).", "HSE06 ground state, with core levels and field gradients, in VASP (161 atoms): 2,456 s on 16 vCPUs (Intel Xeon)."]}